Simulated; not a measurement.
{"formula": "ZnS", "space_group": "P6_3mc", "property": "relaxed structure and ground state", "method": {"name": "r²SCANh", "program": "dft", "in_general": "The crystal is relaxed with density functional theory in a plane-wave PAW code, using r²SCANh, a hybrid of r²SCAN with a tenth of exact exchange, with spin. DFT starts from a learned potential's guess (PET-MAD or PET-OMat) where that lies near the starting structure, and from the starting structure too where the guess goes far. A few collinear magnetic orders are tried wherever a moment survives, and the relaxation keeps the starting symmetry unless such an order lowers it. All this is at 0 K, for perfectly ordered crystals, without zero-point energy, spin–orbit coupling, a Hubbard U or long-range dispersion forces. Here r²SCAN relaxes each crystal first and searches its magnetic orders. r²SCANh then relaxes it again on a coarser k-mesh, and its energy is corrected to the usual mesh by the change that r²SCAN shows between the two. That leaves an error of about 2 meV per atom in an insulator, and up to 20 in a metal. Where both functionals give a crystal no moments and a gap of over 0.15 eV, and r²SCAN shows that the coarser mesh displaces its structure, that is corrected in the same way."}, "values": {"volume_Å3_per_atom": 19.61, "density_g_per_cm3": 4.13, "formation_energy_eV_per_atom": -1.024, "band_gap_eV": 3.44, "least_direct_gap_eV": 3.44, "magnetic_order": "none"}, "structure": {"cell": {"a": 3.809, "c": 6.243}, "sites": [["Zn", "2b", "1/3", "2/3", 0], ["S", "2b", "1/3", "2/3", 0.3744]], "relaxed_in": "r²SCANh", "starting_structure": "a measured one from the Crystallography Open Database", "before_relaxation": {"space_group": "P6_3mc", "cell": {"a": 3.823, "c": 6.261}, "sites": [["Zn", "2b", "1/3", "2/3", 0], ["S", "2b", "1/3", "2/3", 0.3748]]}}, "measured": ["Measured at an unlisted temperature: a = 3.823 Å and c = 6.261 Å (Kisi and Elcombe, Acta Crystallographica C, 1989; COD 1100044). The relaxed volume is 1.0% smaller. In the measured cell, the relaxed fractional coordinates put every atom within 0.01 Å of its measured place."], "notes_on_the_results": {"notes": ["Relaxed ZnS: space group P6_3mc, 4 atoms in the primitive cell, 19.61 Å³ per atom, 4.13 g/cm³", "Neighbours: Zn has 4 S (3 at 2.33 and 1 at 2.34 Å) [ZnS₄ tetrahedron]. S has 4 Zn (3 at 2.33 and 1 at 2.34 Å). The shortest Zn–Zn distance is 3.81 Å.", "Formation energy: −1.024 eV per atom, from hcp Zn (space group P6_3/mmc) and orthorhombic S₈ (space group Fddd).", "Magnetism: no moments.", "r²SCAN had relaxed the crystal to 19.59 Å³ per atom.", "Band gap (r²SCANh): 3.44 eV, direct, at Γ. On this structure r²SCAN's gap is 2.78 eV, and direct."]}, "run_times": {"this_calculation": ["r²SCAN single point, 4 runs (4 atoms): from 2 s (75 k-points) to 7 s (144 k-points, spin-polarised) on 4 vCPUs (Intel Xeon), summing to 17 s.", "r²SCAN relaxation (4 atoms, 144 k-points, 4 steps): 5 s on 4 vCPUs (Intel Xeon 6975P-C).", "r²SCANh relaxation (4 atoms, 75 k-points, 3 steps): 12 s on 16 vCPUs (Intel Xeon).", "r²SCAN single point with band energies, 2 runs (4 atoms, 144 k-points): 6 s (bands at 3 k-points) and 10 s (bands at 88 k-points) on 4 vCPUs (Intel Xeon).", "r²SCANh single point (4 atoms, 144 k-points): 6 s on 16 vCPUs (Intel Xeon).", "Together these used 7.3 vCPU-minutes."]}}